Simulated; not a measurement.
{"formula": "Ba2MnSe4", "space_group": "Pnma", "property": "Bader charges", "method": {"name": "r²SCAN+rVV10, with Bader's analysis of the density", "program": "our DFT code", "known_error": "In our tests on over 100 crystals, our DFT code's and VASP's mean charges of an element differed by 0.01 e in the median, and by about 0.3 e at most, in perchlorates, where our DFT code's match a calculation with all the electrons."}, "notes": ["Sites are numbered by element in the order of the structure's list, and are given only where an element's atoms differ by 0.05 e or more.", "A Bader charge is not an oxidation state: in a salt it's usually smaller, and in an alloy it also counts how the atoms share the space.", "Our own script averages the atoms' charges, and gives any maximum of the density on a bond between two like atoms of a non-metal or metalloid to those atoms.", "Electrons between the atoms, as in an electride, count as an atom's unless the density has a maximum there.", "The remaining notes are on the crystal's structure and ground state.", "Without a U, r²SCAN+rVV10 can turn an insulating sulfide or selenide with moments into a metal, as r²SCAN did GaV₄S₈ in our tests, though most such metals had no gap in HSE06 either.", "r²SCAN+rVV10 can give a metal moments that are too large, or that the real one lacks, and can choose the wrong order."], "structure": {"cell": {"a": 9.572, "b": 6.812, "c": 12.369}, "sites": [["Ba", "4c", 0.0346, 0.25, 0.1574], ["Ba", "4c", 0.3604, 0.25, 0.8888], ["Mn", "4c", 0.2662, 0.25, 0.5662], ["Se", "4c", 0.0057, 0.25, 0.8871], ["Se", "4c", 0.2017, 0.25, 0.3867], ["Se", "8d", 0.155, 0.5186, 0.6388]], "relaxed_in": "r²SCAN+rVV10", "starting_structure": "a calculated one from the Alexandria database"}, "values": {"mean_charges_e": {"Ba": 1.47, "Mn": 1.01, "Se": -0.99}, "charges_of_unlike_sites_e": {"Se1": -1.14, "Se2": -0.99, "Se3": -0.91}, "mean_basin_volumes_Å3": {"Ba": 27.3, "Mn": 12.4, "Se": 33.7}}, "ground_state": {"method": "r²SCAN+rVV10", "program": "our DFT code", "energy_above_hull_meV_per_atom": 84, "magnetic_order": "ferromagnetic"}, "run_times": {"this_property": ["Our DFT code, r²SCAN+rVV10 single point with Bader charges (28 atoms, 120 k-points, spin-polarised): 6.2 min on 16 vCPUs (Intel Xeon)."]}}